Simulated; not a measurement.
{"formula": "Cr2SiO4", "space_group": "Fddd", "property": "relaxed structure and ground state", "method": {"name": "r²SCAN+D4", "program": "dft", "in_general": "The crystal is relaxed with density functional theory in a plane-wave PAW code, using r²SCAN+D4, with spin. That is r²SCAN, a meta-GGA functional, with the D4 correction for dispersion forces. DFT starts from a learned potential's guess (PET-MAD or PET-OMat) where that lies near the starting structure, and from the starting structure too where the guess goes far. A few collinear magnetic orders are tried wherever a moment survives, and the relaxation keeps the starting symmetry unless such an order lowers it. All this is at 0 K, for perfectly ordered crystals, without zero-point energy, spin–orbit coupling or a Hubbard U. D4 adds an attraction between pairs of atoms, whose strength goes by their elements, their numbers of neighbours and their estimated charges, and a term for triples. For many elements the pairs' strength can change abruptly with the number of neighbours, which put steps of up to 40 meV per atom in the energies of their measured crystals as we scaled the cells. Such steps turned up with Be, Na, Mg, K, Ca, Cr, Mn, Fe, Co, Ni, Rb, Sr, Tc, Ru, Pd, In, Sn, Cs, Ba, Eu, Re, Os, Tl and Pb, though seldom with some of them. Smaller ones, of up to about 7 meV per atom, also turned up with some of the other elements, most often Mo and W."}, "notes": ["The dispersion term of r²SCAN+D4 can change abruptly with an atom's number of neighbours. As we scaled measured crystals' cells, this put steps of up to 41 meV per atom in the energies of some with Cr. We didn't check this crystal or its elements' references for such a step. One could make its cell and energy wrong."], "values": {"volume_Å3_per_atom": 10.72, "density_g_per_cm3": 4.34, "formation_energy_eV_per_atom": -2.398, "band_gap_eV": 2.41, "least_direct_gap_eV": 2.41, "magnetic_order": "antiferromagnetic", "net_spin_moment_μB_per_formula_unit": 0.0, "largest_atomic_spin_moment_μB": 2.88}, "structure": {"origin_choice": 2, "cell": {"a": 5.676, "b": 9.532, "c": 11.095}, "sites": [["Cr", "16f", 0.125, 0.4881, 0.125], ["Si", "8a", 0.125, 0.125, 0.125], ["O", "32h", 0.0438, 0.2689, 0.4509]], "relaxed_in": "r²SCAN+D4", "starting_structure": "a measured one from the Crystallography Open Database", "before_relaxation": {"space_group": "Fddd", "origin_choice": 2, "cell": {"a": 5.701, "b": 9.585, "c": 11.165}, "sites": [["Cr", "16f", 0.125, 0.4815, 0.125], ["Si", "8a", 0.125, 0.125, 0.125], ["O", "32h", 0.0434, 0.2696, 0.4516]]}}, "measured": ["Measured at an unlisted temperature: a = 5.701 Å, b = 9.585 Å and c = 11.165 Å (Miletich et al., Physics and Chemistry of Minerals, 1999; COD 9006641). The relaxed volume is 1.6% smaller. In the measured cell, the relaxed fractional coordinates put every atom within 0.07 Å of its measured place."], "notes_on_the_results": {"notes": ["Relaxed Cr₂SiO₄: space group Fddd, 14 atoms in the primitive cell, 10.72 Å³ per atom, 4.34 g/cm³", "Neighbours: Cr has 6 O (2 at 1.99, 2 at 2.08 and 2 at 2.76 Å) and 1 Cr at 2.61 Å [2 more O at 3.10 Å]. Si has 4 O at 1.63 Å [SiO₄ tetrahedron, angles 103 to 118°]. O has 1 Si at 1.63 Å and 3 Cr (1 at 1.99, 1 at 2.08 and 1 at 2.76 Å). The shortest Cr–Si distance is 3.12 Å and Si–Si 3.92 Å.", "Formation energy: −2.398 eV per atom, from antiferromagnetic bcc Cr (space group Im-3m), Si (space group Fd-3m) and O₂ molecules.", "Magnetism: antiferromagnetic, with no net moment. Spins are opposed in all of the Cr–Cr pairs at 2.61 Å and in all at 3.12 Å. The spins form alternating (011) layers, 1.6 to 2.0 Å apart. The moments within atomic spheres, whose radii are about 0.4 of each atom's shortest bond and so grow with it, are Cr ±2.87 μB.", "This is the lowest state found from 19 collinear starts. On one structure close to the final one, rougher runs with fewer k-points give the states these energies in meV per Cr, by the share of Cr–Cr pairs that are opposed: this order (all at 2.61 Å and all at 3.12 Å), −399; all at 2.61 Å and 3/4 at 3.12 Å, −394; all at 2.61 Å and none at 3.12 Å, −392; all at 2.61 Å and 1/4 at 3.12 Å, −391; parallel, 0. With each relaxed and with the full k-points, this state lies 230 meV per Cr below parallel spins. The list leaves out further states, from −389 up.", "Band gap (r²SCAN+D4): 2.41 eV, direct, at Γ."]}, "run_times": {"this_calculation": ["r²SCAN+D4 single point, 20 runs (spin-polarised): from 6 s (14 atoms, 48 k-points, light settings) to 70 s (14 atoms, 240 k-points) on 4 vCPUs, summing to 6.3 min.", "r²SCAN+D4 single point, 6 runs (spin-polarised): from 11 s (28 atoms, 64 k-points, light settings) to 25 s (28 atoms, 144 k-points) on 16 vCPUs (Intel Xeon), summing to 93 s.", "r²SCAN+D4 relaxation, 7 runs (spin-polarised): from 7 s (14 atoms, 4×4×4 k-mesh, 9 steps) to 41 s (28 atoms, 32 k-points, 9 steps) on 16 vCPUs, summing to 1.9 min.", "r²SCAN+D4 single point with band energies, 2 runs (14 atoms, 240 k-points, spin-polarised): 11 s (bands at 71 k-points) and 19 s (bands at 11 k-points) on 16 vCPUs (AMD EPYC).", "Together these used 88 vCPU-minutes."]}}